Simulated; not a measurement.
{"formula": "Nb3V2W3", "space_group": "Immm", "property": "relaxed structure and formation energy", "method": {"name": "r²SCAN", "program": "our DFT code", "known_error": "On alloys and other crystals with few anions or none in our tests, it missed measured formation enthalpies by 0.05 eV per atom and volumes by 1.5% on average. Its competing phases and elements may have used any of our builds. Put on one zero, their energies agreed within 0.13 meV per atom in nine of ten, but about one magnetic run in fifty ended in another state."}, "notes": ["A learned potential took the relaxation's first steps, and DFT finished it. No distortion of lower symmetry was looked for, except any that an order of spins or orbitals brings, so the crystal may be unstable against one.", "The values with spin–orbit coupling rest on a further run, with no atom moved. All the others leave it out. In our tests on six compounds, our DFT code and VASP differed by 0.01 eV per atom on average in the coupling's effect on the formation energy.", "The hull is built from a list of measured and predicted phases of these elements, in the same method. Most of those were relaxed by a learned potential and then loosely by DFT, which in a few left the potential's cell as it was.", "In our tests the cohesive energies of 22 transition metals missed by 0.4 eV per atom on average, and a compound carries its elements' errors in proportion.", "The states at the Fermi level are averaged over about 0.1 eV.", "A label such as Nb1 counts that element's sites, in the structure's order.", "The formation energy is relative to bcc Nb, bcc V and bcc W.", "Our list of phases has no other structure of this formula, so none was compared."], "values": {"formation_energy_eV_per_atom": -0.012, "energy_above_hull_meV_per_atom": 64, "cohesive_energy_eV_per_atom": 6.58, "band_gap_eV": 0.0, "states_at_fermi_level_per_eV_per_atom": 0.83, "unenhanced_sommerfeld_coefficient_mJ_per_K2_per_mol_of_atoms": 1.95, "density_g_per_cm3": 12.08, "volume_Å3_per_atom": 16.01, "magnetic_order": "none", "formation_energy_with_spin_orbit_eV_per_atom": 0.0, "band_gap_with_spin_orbit_eV": 0.0, "states_at_fermi_level_with_spin_orbit_per_eV_per_atom": 0.84, "dimensions_of_bonding": 3, "is_polar": false, "nearest_neighbours_Å": {"V–W": 2.58, "Nb–V": 2.71, "Nb–W": 2.78}, "neighbours": {"Nb1": "8 W (4 at 2.78 and 4 at 2.83 Å) and 6 Nb (2 at 3.19 and 4 at 3.22 Å)", "Nb2": "4 V (2 at 2.71 and 2 at 3.08 Å), 6 W at 2.78 Å and 4 Nb (2 at 3.19 and 2 at 3.22 Å)", "V": "4 W (2 at 2.58 and 2 at 3.11 Å), 4 Nb (2 at 2.71 and 2 at 3.08 Å) and 6 V (4 at 2.78 and 2 at 3.19 Å)", "W1": "8 Nb at 2.78 Å and 6 W (2 at 3.19 and 4 at 3.26 Å)", "W2": "4 V (2 at 2.58 and 2 at 3.11 Å), 6 Nb (4 at 2.78 and 2 at 2.83 Å) and 4 W (2 at 3.19 and 2 at 3.26 Å)"}, "lowest_mixture_of_other_formulas": [{"formula": "NbW", "space_group": "Fd-3m", "share_of_atoms": 0.464, "formation_energy_eV_per_atom": -0.058, "structure_is_from": "OQMD"}, {"formula": "Nb2V3W", "space_group": "R-3m", "share_of_atoms": 0.429, "formation_energy_eV_per_atom": -0.089, "structure_is_from": "Alexandria"}, {"formula": "VW2", "space_group": "I4/mmm", "share_of_atoms": 0.107, "formation_energy_eV_per_atom": -0.096, "structure_is_from": "OQMD"}], "energy_above_that_mixture_meV_per_atom": 64}, "structure": {"cell": {"a": 3.193, "b": 4.549, "c": 17.641}, "sites": [["Nb", "2a", 0, 0, 0], ["Nb", "4j", 0.5, 0, 0.3709], ["V", "4i", 0, 0, 0.2471], ["W", "2c", 0.5, 0.5, 0], ["W", "4j", 0.5, 0, 0.1324]], "relaxed_in": "r²SCAN", "before_relaxation": {"source": "a calculated one from the Alexandria database", "space_group": "Immm", "cell": {"a": 3.209, "b": 4.574, "c": 17.749}, "sites": [["Nb", "2a", 0, 0, 0], ["Nb", "4j", 0.5, 0, 0.3708], ["V", "4i", 0, 0, 0.2474], ["W", "2c", 0.5, 0.5, 0], ["W", "4j", 0.5, 0, 0.1321]]}}, "notes_on_the_results": {"notes": ["No lower state came from starting with parallel or opposed spins."]}, "run_times": {"relaxation_and_ground_state": ["The learned potential PET-OMat, first guess at the structure, which DFT may not use (8 atoms): 12 s on 4 vCPUs (Intel Xeon).", "Our DFT code, r²SCAN single point, 10 runs (8 atoms): from 13 s (336 k-points, light settings) to 40 s (336 k-points, spin-polarised, light settings) on 4 vCPUs (Intel Xeon), summing to 3.7 min.", "Our DFT code, r²SCAN single point, 4 runs (16 atoms, spin-polarised, light settings): from 21 s (168 k-points) to 38 s (200 k-points) on 16 vCPUs (Intel Xeon), summing to 1.9 min.", "Our DFT code, r²SCAN relaxation, 2 runs (8 atoms): 11 s (336 k-points, 5 steps) and 26 s (768 k-points, 4 steps) on 16 vCPUs (Intel Xeon).", "Our DFT code, r²SCAN single point with band energies (8 atoms, 400 k-points, bands at 296 k-points): 19 s on 16 vCPUs (Intel Xeon).", "Our DFT code, r²SCAN single point with density of states (8 atoms, 200 k-points, 1,600-point k-mesh for the density of states): 19 s on 16 vCPUs (Intel Xeon).", "Our DFT code, r²SCAN+SOC single point with density of states (8 atoms, 200 k-points, 1,600-point k-mesh for the density of states): 33 s on 16 vCPUs (Intel Xeon).", "Together these used 75 vCPU-minutes."]}}